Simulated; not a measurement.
{"formula": "Sr2ZnUO6", "space_group": "P2_1/c", "property": "lattice thermal conductivity", "of": {"temperature_K": 600}, "method": {"name": "the phonons' Boltzmann equation with three-phonon, four-phonon and isotope scattering, and wave-like tunnelling between branches, on forces from r²SCAN", "program": "The DFT code, phono3py 4.13 and FourPhonon 1.3, with our own scripts for the force constants", "known_error": "In our tests near 300 K, some in PBEsol, crystals that were too anharmonic for this method or had imaginary modes came out at 0.3 to 4 times the measured value."}, "notes": ["The crystal is taken as perfectly ordered, and any mixing of its elements on one kind of site, as in a solid solution, would usually lower the conductivity, and greatly if their masses differ widely.", "Wavevectors q are in the reciprocal axes of the conventional cell.", "The vibrations are calculated without spin–orbit coupling, which can shift them with such heavy atoms.", "The remaining notes are on the crystal's structure and ground state.", "Where empty 5f levels set the gap, that in r²SCAN can be far narrower than a hybrid functional's, and we haven't tested it against measurement.", "With spin–orbit coupling a gap in r²SCAN is usually too narrow, so it needn't be nearer the real one than the gap without."], "caution": "Some of these results are doubtful; see the notes after them.", "values": {"conductivity_W_per_m_K": null}, "structure": {"cell": {"a": 5.797, "b": 5.835, "c": 10.01, "beta": 125.14}, "sites": [["Sr", "4e", 0.2407, 0.0356, 0.7484], ["Zn", "2a", 0, 0, 0], ["U", "2d", 0.5, 0, 0.5], ["O", "4e", 0.1769, 0.2097, 0.4618], ["O", "4e", 0.2496, 0.7161, 0.459], ["O", "4e", 0.3279, 0.0189, 0.252]], "relaxed_in": "r²SCAN", "starting_structure": "a calculated one from the Materials Project"}, "ground_state": {"method": "r²SCAN", "program": "dft", "energy_above_hull_meV_per_atom": 35, "magnetic_order": "none"}, "notes_on_the_results": {"notes": ["The conductivity isn't settled, since at 600 K the calculated widths of its phonons are on average 9.8% of their frequencies, and we trust this perturbation theory only up to 8%. The fitted force constants give no imaginary phonon.", "The solution itself came to 1.69 W/(m K), as a mean over directions. That and the figures below may be far off, and count as no values. In our tests, crystals that were too anharmonic mostly came out at 0.4 to 0.9 times their measured conductivities, but CuI at 4 times. The force constants were fitted to the forces in 70 randomly displaced supercells, with Born charges found by perturbation theory with r²SCAN.", "By direction, the solution came to 1.72 W/(m K) along a, 1.58 along b and 1.73 along c, and its principal values are 1.58, 1.71 and 1.78. The lowest lies along b.", "The heat capacity is 2.85 MJ/(m³ K). In displacements as large as classical thermal motion's, the cubic forces are 20% of the harmonic ones. The strongest bonds set that figure, which says little of a loosely held atom. Over all the modes, most of which carry little heat, the phonons' widths are on average 9.8% of their frequencies. Four-phonon collisions make 16% of the scattering of those that carry the heat.", "Half of the heat is carried by phonons below 65 cm⁻¹, and nine tenths below 504, in a spectrum that reaches 731. Half is carried by free paths of over 3.2 nm, in modes that hold 1.6% of the heat capacity. Half is carried by phonons that are faster than 2.7 km/s, and half by those that live longer than 1.4 ps. These medians follow whichever modes still carry the heat, so more scattering can raise them.", "By frequency, in steps of 100 cm⁻¹ from zero, the shares of the heat are 61, 7, 3, 4, 14 and 8%, with 2% above 600. By branch, counted from the lowest at each wavevector, the first 6 carry 12, 23, 18, 4, 3 and 1%, and the other 54 together 40%.", "These are the 8 modes with the largest shares of the heat on this mesh of 405 wavevectors, each with its number of equivalent wavevectors, its frequency, speed and lifetime, and their joint share: branch 3 at q = (1/9, 0, 0), ×2, 41 cm⁻¹, 5.1 km/s, 6.9 ps, 2.6%; branch 3 at q = (1/9, 0, −1/5), ×2, 39 cm⁻¹, 5.2 km/s, 7.1 ps, 2.6%; branch 2 at q = (0, 1/9, 0), ×2, 19 cm⁻¹, 3.0 km/s, 24 ps, 2.6%; branch 3 at q = (0, 1/9, 1/5), ×4, 54 cm⁻¹, 4.9 km/s, 3.8 ps, 2.1%; branch 2 at q = (0, 0, 1/5), ×2, 25 cm⁻¹, 3.0 km/s, 17 ps, 2.1%; branch 2 at q = (1/9, 1/9, 0), ×4, 27 cm⁻¹, 2.7 km/s, 12 ps, 2.0%; branch 3 at q = (1/9, 1/9, 0), ×4, 51 cm⁻¹, 4.8 km/s, 3.3 ps, 1.8%; branch 2 at q = (1/9, 1/9, −1/5), ×4, 26 cm⁻¹, 2.8 km/s, 9.8 ps, 1.7%. The modes nearest Γ also stand for the longer waves that the mesh misses, so their shares, and those of the lowest frequencies, depend on the mesh. The four-phonon rates are sampled at random, so the lifetime and share of a mode that is scattered mostly that way can be far off.", "It would be 12% higher without four-phonon scattering, the same with one isotope of each element, and the same by relaxation times. Tunnelling between modes gives 41% of it, or 0.69 W/(m K), which is left out of the shares of the heat above. Our own correction for the longest sound waves, which phono3py's mesh samples poorly, gives 7% of the conductivity. In grains of 100 nm, whose walls scatter every phonon, it is 1.59 W/(m K), or 94% as much. That includes 0.70 W/(m K) of tunnelling, which was calculated again with the walls' scattering added to the modes' widths. Of the heat in those grains, tunnelling aside, half is carried below 73 cm⁻¹ and nine tenths below 510, and the lowest three branches carry 48%. With tunnelling, the conductivity within such a grain is 1.62 W/(m K) along a, 1.48 along b and 1.64 along c. Tunnelling isn't calculated again for the mean values without four-phonon scattering and with one isotope of each element, but is held at 0.69 W/(m K).", "By the fitted force constants, the lowest optical mode at Γ is 73 cm⁻¹, with 46% of its kinetic energy on U, 40% on Sr and 13% on O; and the lowest mode of the waves that double the cell, at q = (0, 0, 1/2), is 54 cm⁻¹, moving the atoms mostly along a, with 45% of its kinetic energy on U, 32% on Sr and 16% on O. A mode can be low because its atoms are heavy, so these shares needn't show which atom is held most loosely.", "At 600 K its phonons are strongly damped. Heat then also shifts their frequencies, which is left out, and can change the value by a third or more.", "A separate calculation of its harmonic spectrum, by frozen waves, found no imaginary mode at its own wavevectors."]}, "run_times": {"this_property": ["Drawing of randomly displaced supercells: 2 s on 4 vCPUs (AMD EPYC).", "r²SCAN single point, 42 runs: from 44 s (60 atoms, 6 k-points) to 5.4 min (100 atoms, 4 k-points) on 4 vCPUs, summing to 1.7 h.", "r²SCAN single point, 30 runs: from 16 s (60 atoms, 2×2×2 k-mesh) to 77 s (100 atoms, 9 k-points) on 16 vCPUs (AMD EPYC), summing to 18 min.", "r²SCAN single point, 2 runs (100 atoms): 5 s (9 k-points) and 6 s (2×2×2 k-mesh) on one H100 GPU.", "r²SCAN DFPT permittivity and Born charges with their ground state (20 atoms, 60 k-points, 96-point k-mesh for the field's response in a reduced basis): 2.7 min on 16 vCPUs (AMD EPYC).", "phono3py and FourPhonon, phonon Boltzmann transport with three-phonon scattering and randomly sampled four-phonon processes, after a fit of force constants to given forces (20 atoms, 405 three-phonon q-points): 9.7 min on 16 vCPUs (AMD EPYC).", "Together these used 15 vCPU-hours and 11 s of an H100."]}}